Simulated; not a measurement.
{"formula": "Ti2TaZn3", "space_group": "P4/mmm", "property": "orbital make-up of the electronic states", "method": {"name": "r²SCAN, with Löwdin's projections of the states", "program": "our DFT code", "known_error": "In our tests on 61 crystals, our DFT code and VASP agreed within 0.05 eV on a centre and 1 point on a share nine times in ten, but another choice of orbitals often changes a share by 10 to 60% of itself, and typically moves a centre by 0.1 eV, or by 0.3 for an early metal's d and 0.7 for a metal's p."}, "notes": ["Our DFT code projects the states on free atoms' orbitals, made orthogonal by Löwdin's method, and our own script averages over energy, so counts and shares are approximate.", "A shell's centre is the mean energy of the middle 80% of its filled states, over all its element's atoms, and its marks are the means around their 10% and 90% points. Its count includes its share of the bonds, so a formally empty shell has one too.", "In our tests against measurement (in arXiv:1505.05245 and arXiv:2007.11150), r²SCAN put the d states of Zn and Cd 1.6 to 3.2 eV too high.", "Energies are from the Fermi level, and states are counted down to −17 eV. A shell may have gaps between its marks, so its centre is a mean and needn't be a level. Weight in a distant band can pull a mark far out, and the centre too.", "Densities of states are of both spins, and are converged to about 5%, except beside narrow peaks and in dips. Those at the Fermi level are averaged over about 0.1 eV, so beside a steep edge they take in its tail.", "The rest of the states lies in shells that aren't named, such as most elements' outer s, or in no orbital, as between the atoms. Most metals' empty p shells aren't projected on, so their neighbours' counts and shares take in part of that weight.", "These states are calculated without spin–orbit coupling, which would split Ta 5d.", "The remaining notes are on the crystal's structure and ground state.", "r²SCAN can give a metal moments that are too large, or that the real one lacks, and can choose the wrong order."], "caution": "The crystal's structure or ground state is in some doubt; see the notes after the results.", "structure": {"cell": {"a": 2.824, "c": 11.648}, "sites": [["Ti", "2g", 0, 0, 0.3341], ["Ta", "1a", 0, 0, 0], ["Zn", "1d", 0.5, 0.5, 0.5], ["Zn", "2h", 0.5, 0.5, 0.1694]], "relaxed_in": "r²SCAN", "starting_structure": "a calculated one from the Alexandria database"}, "values": {"filled_shells": {"Ti 3d": {"electrons_per_atom": 3.2, "centre_eV": -1.49, "lower_mark_eV": -4.2, "upper_mark_eV": -0.4}, "Ta 5d": {"electrons_per_atom": 4.5, "centre_eV": -2.1, "lower_mark_eV": -5.5, "upper_mark_eV": -0.5}, "Zn 3d": {"electrons_per_atom": 9.9, "centre_eV": -7.29, "lower_mark_eV": -7.6, "upper_mark_eV": -7.0}}, "states_at_the_fermi_level_per_eV_per_atom": 0.46, "mean_states_per_eV_per_atom_in_ranges_from_the_fermi_level": {"−1.5 to 0 eV": 0.79, "−0.3 to 0 eV": 0.5, "0 to 0.3 eV": 0.44, "0 to 1.5 eV": 0.61}, "shares_at_the_fermi_level_percent": {"Ti 3d": 59, "Ta 5d": 24, "Zn 3d": 2, "the rest": 15}, "states_at_the_fermi_level_per_eV_per_atom_of_its_element": {"Ti 3d": 0.81, "Ta 5d": 0.67, "Zn 3d": 0.014}}, "ground_state": {"method": "r²SCAN", "program": "our DFT code", "energy_above_hull_meV_per_atom": 46, "magnetic_order": "antiferromagnetic", "kind_of_order_is_decided_in_this_method": false}, "notes_on_the_results": {"notes": ["Within 1.5 eV of the Fermi level the density of states, per eV and atom and averaged over about 0.1 eV, is highest (1.07) at −1.05 eV. It stays above half of that from −2.53 to −0.23 eV, which reaches beyond those 1.5 eV. Within 1.5 eV of the Fermi level it is lowest (0.43) at +0.20 eV.", "The remaining notes are on the crystal's structure and ground state.", "The magnetic order is undecided, since the lowest states are too close to rank with confidence."]}, "run_times": {"this_property": ["Our DFT code, r²SCAN single point with density of states (12 atoms, 507 k-points, 1,587-point k-mesh for the density of states, spin-polarised): 34 s on 16 vCPUs (AMD EPYC)."]}}